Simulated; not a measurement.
{"formula": "C16H14F6N4O6S2Te2", "space_group": "P-1", "property": "relaxed structure and formation energy", "method": {"name": "r²SCAN+rVV10", "program": "dft", "known_error": "On molecular and organic crystals with hydrogen in our tests, none with a Hubbard U, it put 14 formation energies 0.1 eV per atom below their measured enthalpies, and made volumes 5% too small, on average. Its competing phases and elements may have used any of our builds. Put on one zero, their energies agreed within 0.13 meV per atom in nine of ten, but about one magnetic run in fifty ended in another state."}, "notes": ["The values with spin–orbit coupling rest on a further run, with no atom moved. All the others leave it out.", "The hull is built from a list of measured and predicted phases of these elements, in the same method. Most of those were relaxed by a learned potential and then loosely by DFT, which in a few left the potential's cell as it was.", "The formation energy leaves out zero-point energy, which matters with so much hydrogen.", "The cohesive energy is relative to free atoms, and not to free molecules.", "An organic compound can lie far above the hull and still keep, since its bonds change only over high barriers.", "The groups are judged by their atoms' distances, and leave out bonds to metals.", "A label such as C1 counts that element's sites, in the structure's order.", "Our list of phases has no other structure of this formula, so none was compared."], "caution": "Some of these results are doubtful; see the notes after them.", "structure": {"cell": {"a": 6.647, "b": 7.967, "c": 11.062, "alpha": 101.56, "beta": 94.44, "gamma": 107.35}, "sites": [["C", "2i", -0.0018, 0.2099, 0.1968], ["C", "2i", 0.0469, 0.0809, 0.2547], ["C", "2i", 0.1001, 0.2556, 0.0908], ["C", "2i", 0.1902, 0.0017, 0.2096], ["C", "2i", 0.2428, 0.7278, 0.6603], ["C", "2i", 0.2464, 0.1674, 0.0457], ["C", "2i", 0.2899, 0.0454, 0.1054], ["C", "2i", 0.3186, 0.2289, 0.5604], ["H", "2i", 0.0294, 0.9535, 0.6669], ["H", "2i", 0.1234, 0.6902, 0.5775], ["H", "2i", 0.3387, 0.8698, 0.674], ["H", "2i", 0.2297, 0.9036, 0.2537], ["H", "2i", 0.3198, 0.199, 0.9653], ["H", "2i", 0.4024, 0.9773, 0.0745], ["H", "2i", 0.3451, 0.6443, 0.6478], ["O", "2i", 0.2806, 0.6759, 0.3447], ["O", "2i", 0.448, 0.2, 0.7811], ["O", "2i", 0.5023, 0.5025, 0.746], ["N", "2i", 0.05, 0.3789, 0.0428], ["N", "2i", 0.1376, 0.7029, 0.7692], ["Te", "2i", 0.1627, 0.5217, 0.879], ["S", "2i", 0.4787, 0.6767, 0.2989], ["F", "2i", 0.1249, 0.2263, 0.5896], ["F", "2i", 0.3074, 0.0591, 0.5078], ["F", "2i", 0.3629, 0.3288, 0.4766]], "relaxed_in": "r²SCAN+rVV10", "before_relaxation": {"source": "a measured one from the Crystallography Open Database", "space_group": "P-1", "cell": {"a": 6.809, "b": 8.178, "c": 11.363, "alpha": 100.88, "beta": 95.64, "gamma": 106.41}, "sites": [["C", "2i", 0.0036, 0.2144, 0.1927], ["C", "2i", 0.056, 0.0861, 0.2488], ["C", "2i", 0.1018, 0.26, 0.0905], ["C", "2i", 0.1925, 0.011, 0.2049], ["C", "2i", 0.2347, 0.7273, 0.67], ["C", "2i", 0.2437, 0.1734, 0.047], ["C", "2i", 0.2852, 0.0529, 0.103], ["C", "2i", 0.3317, 0.2317, 0.5705], ["H", "2i", 0.004, 0.9445, 0.6852], ["H", "2i", 0.1926, 0.6195, 0.6095], ["H", "2i", 0.1983, 0.8161, 0.6364], ["H", "2i", 0.2279, 0.9289, 0.242], ["H", "2i", 0.3067, 0.1995, 0.9809], ["H", "2i", 0.377, 0.9956, 0.0744], ["H", "2i", 0.3821, 0.7629, 0.6954], ["O", "2i", 0.2911, 0.6724, 0.3239], ["O", "2i", 0.4386, 0.2045, 0.7865], ["O", "2i", 0.4871, 0.4929, 0.7497], ["N", "2i", 0.0502, 0.3794, 0.0421], ["N", "2i", 0.1291, 0.7021, 0.7753], ["Te", "2i", 0.1561, 0.5241, 0.8815], ["S", "2i", 0.4868, 0.6766, 0.2886], ["F", "2i", 0.1409, 0.2291, 0.5884], ["F", "2i", 0.3196, 0.0706, 0.5235], ["F", "2i", 0.3788, 0.3237, 0.4885]]}}, "values": {"formation_energy_eV_per_atom": -0.483, "energy_above_hull_meV_per_atom": 320, "cohesive_energy_eV_per_atom": 4.66, "band_gap_eV": 1.48, "gap_is_direct": false, "least_direct_gap_eV": 1.57, "density_g_per_cm3": 2.43, "volume_Å3_per_atom": 10.84, "magnetic_order": "none", "formation_energy_with_spin_orbit_eV_per_atom": -0.482, "band_gap_with_spin_orbit_eV": 1.47, "least_direct_gap_with_spin_orbit_eV": 1.57, "covalent_groups_of_non_metals_per_formula_unit": {"C14H14N4Te2": 1, "CF3O3S": 2}, "dimensions_of_bonding": 0, "is_polar": false, "nearest_neighbours_Å": {"C–H": 1.08, "C–N": 1.32, "C–F": 1.33, "O–S": 1.45, "N–Te": 1.99}, "neighbours": {"C1 and C3": "1 N at 1.32 to 1.33 Å and 2 C at 1.41 to 1.45 Å", "C2, C4, C6 and C7": "1 H at 1.08 to 1.09 Å and 2 C at 1.36 to 1.43 Å (C–C–C 119 to 122°)", "C5": "3 H (1 at 1.08 and 2 at 1.09 Å) and 1 N at 1.46 Å", "C8": "3 F (1 at 1.33, 1 at 1.34 and 1 at 1.35 Å) and 1 S at 1.85 Å", "H1, H2, H3, H4, H5, H6 and H7": "1 C at 1.08 to 1.09 Å", "O1, O2 and O3": "1 S at 1.45 to 1.46 Å", "N1": "1 C at 1.32 Å and 2 Te at 1.99 and 2.38 Å", "N2": "2 C at 1.33 and 1.46 Å (121° apart) and 1 Te at 2.10 Å", "Te": "3 N (1 at 1.99, 1 at 2.10 and 1 at 2.38 Å, the nearest two 79° apart)", "S": "3 O (2 at 1.45 and 1 at 1.46 Å) and 1 C at 1.85 Å", "F1, F2 and F3": "1 C at 1.33 to 1.35 Å"}, "lowest_mixture_of_other_formulas": [{"formula": "NH4HF2", "space_group": "Pmna", "share_of_atoms": 0.448, "formation_energy_eV_per_atom": -1.183, "structure_is_from": "the Materials Project"}, {"formula": "C", "share_of_atoms": 0.26}, {"formula": "CO2", "space_group": "Pa-3", "share_of_atoms": 0.18, "formation_energy_eV_per_atom": -1.384, "structure_is_from": "the Materials Project"}, {"formula": "S", "share_of_atoms": 0.04}, {"formula": "Te", "share_of_atoms": 0.038}, {"formula": "N2", "space_group": "P4_2/mnm", "share_of_atoms": 0.024, "formation_energy_eV_per_atom": -0.047, "structure_is_from": "the Materials Project"}, {"formula": "TeF4", "space_group": "P2_12_12_1", "share_of_atoms": 0.01, "formation_energy_eV_per_atom": -2.272, "structure_is_from": "the Materials Project"}], "energy_above_that_mixture_meV_per_atom": 320}, "measured": ["The calculation began from the structure of COD 7103230 (Risto et al., Chemical communications (Cambridge, England), 2008, doi:10.1039/b803159b)."], "notes_on_the_results": {"notes": ["DFT reaches this structure both by itself and after a learned potential has taken the relaxation's first steps. No distortion of lower symmetry was looked for, except any that an order of spins or orbitals brings, so the crystal may be unstable against one.", "Its volume ends 8% smaller than in the measured structure from which it began. The calculation leaves out thermal and zero-point expansion.", "Through its 3 N, Te shares an edge with 1 Te. Through its 3 O, S shares no corner. That count leaves out C and F.", "The strongest bonds, judged by their lengths, form separate C₁₄H₁₄N₄Te₂ and CF₃SO₃ groups, and the shortest contact between those is H–O at 2.14 Å. Between atoms other than H it is F–F at 2.71 Å.", "The formation energy is relative to graphite, H₂ molecules, O₂ molecules, N₂ molecules, trigonal Te, orthorhombic S₈ and F₂ molecules.", "No moments survive from a start with parallel spins.", "The band gap is indirect, from the zone-boundary point k = (0, 0.5, 0) to Γ. The least direct gap lies at the zone-boundary point k = (0.5, 0, 0). Here k is in the reciprocal axes of the conventional cell.", "In our tests on crystals of molecules, so narrow a gap in r²SCAN+rVV10 was typically 25 to 40% narrower than HSE06's, which may itself be too narrow."]}, "run_times": {"relaxation_and_ground_state": ["The learned potential PET-MAD, first guess at the structure, which DFT may not use (50 atoms): 54 s on 4 vCPUs (AMD EPYC).", "r²SCAN+rVV10 single point, 3 runs (50 atoms, 18 k-points): from 5 s to 29 s (spin-polarised) on 16 vCPUs, summing to 46 s.", "r²SCAN+rVV10 relaxation, 4 runs (50 atoms): from 10 s (18 k-points, 2 steps) to 50 s (18 k-points, 15 steps) on 16 vCPUs (AMD EPYC), summing to 2.2 min.", "r²SCAN+rVV10 single point with band energies, 3 runs (50 atoms, 18 k-points): from 11 s (bands at 15 k-points) to 28 s (bands at 109 k-points) on 16 vCPUs (AMD EPYC), summing to 51 s.", "r²SCAN+rVV10+SOC single point with band energies (50 atoms, 18 k-points, bands at 11 k-points): 23 s on 16 vCPUs (AMD EPYC).", "Together these used 70 vCPU-minutes."]}}